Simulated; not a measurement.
{"material": "amorphous Ge₈As₇Se₇₈S₇", "family": "selector and phase-change alloys", "design": {"base": "Se", "second": "S", "second_percent": 7, "third": "Ge", "third_percent": 8, "fourth": "As", "fourth_percent": 7}, "nominal_atomic_percent": {"As": 7.0, "Ge": 8.0, "S": 7.0, "Se": 78.0}, "method": "One cell of this glass, which learned potentials quenched from the melt and DFT then relaxed. One cell's values scatter about the glass's. The melts were cooled under a load, which was chosen to bring six trial glasses near their measured densities. So fast a quench leaves more disorder than a real glass has, and the composition may really crystallise or unmix. The cells were relaxed in r²SCAN+rVV10 at one k-point, without spin, first by VASP and then more tightly by our DFT code, which moved this cell's atoms by up to 2.21 Å. The density, the neighbours, the spectrum and HSE06's levels are our DFT code's, of the cells as it left them. The moduli, the formation energy and any dielectric constant are VASP's, of the cells as VASP had left them. A cell counts as relaxed if no force is over 0.15 eV/Å. A learned potential proposes how the ions follow a strain or a field, and directions in which it slides are pinned. That can leave one cell's modulus a fifth too high. The moduli are Voigt's averages, an upper bound. Neighbours are counted within 0.4 Å of the sum of their covalent radii but not across four-membered rings, and their means are over the atoms. The mean bond length averages each kind of bond's median. The formation energy is from the elements' crystals and molecules, whose runs had their own cutoff and k-meshes, with no correction. The electrons' responses are plain r²SCAN's. The spectrum is our DFT code's, of independent electrons on a 2×2×2 mesh, with the empty bands raised by HSE06's shift. Tauc's line is fitted where α is 100,000 to 400,000 per cm. The index is at 1550 nm, from that spectrum alone. The index leaves out the defects' absorption, below the Tauc gap or under 0.25 eV in r²SCAN. From that cut up to the foot of the range of Tauc's fit, or to 0.2 eV above the cut if that is higher, ε₂ is capped by a curve of Tauc's form, (1 − cut/E)², which is scaled to meet the spectrum there, so that ε₂ falls to zero with no step. That shape is a choice. The cut, and the share of ε₂ that the cap keeps, are the whole glass's. A nearly gapless cell's index can be a fifth from the others'.", "check_against_measurements": {"summary": "Against measurements on chalcogenide films and glasses, this method's mean error, and its root-mean-square error in a change, were: density 3% low and 4% (32 cases, and 1 with no value); Young's modulus 14% low and 20% (32 cases); index 7% high and 11% (18 cases); dielectric constant κ 4% high and 24% (8 cases, and 2 with no value); Tauc gap 22% low and 29% (27 cases). Over amorphous materials of all sorts, they were 1% high and 2% for 50 bond lengths, and 1% high and 13% for 53 coordination numbers. Between like materials the Tauc gap did no better than predicting no change. There were too few cases to judge dielectric constant κ. No formation energy or thermal conductivity was compared. The check didn't have the cap on the spectrum, or our DFT code's relaxation, spectra and levels, so the errors with those are untested.", "properties": {"density": {"bar": "met", "least_change_taken_as_resolved": "10%"}, "Young's modulus": {"bar": "missed, with an error in a change of 20%, against a bar of 13% and 44% for predicting no change", "least_change_taken_as_resolved": "22%"}, "refractive index": {"bar": "missed, with an error in a change of 11%, against a bar of 3.5% and 22% for predicting no change", "least_change_taken_as_resolved": "13%"}, "mean bond length": {"bar": "missed, with an error in a change of 2.7% among films, against a bar of 2% and 22% for predicting no change", "least_change_taken_as_resolved": "4%"}, "mean coordination number": {"bar": "missed, with an error in a change of 13% (15% among films), against a bar of 10% and 69% for predicting no change", "least_change_taken_as_resolved": "17%"}}, "failed": {"Tauc gap, between like materials": "an error in a change of 29%, against a bar of 9% and 24% for predicting no change"}}, "atoms_in_the_cell": {"As": 6, "Ge": 8, "S": 7, "Se": 76}, "density_g_per_cm3": 4.0, "mean_coordination": 2.247, "mean_bond_length_angstrom": 2.36, "formation_energy_ev_per_atom": 0.005, "static_dielectric_constant": 8.677, "refractive_index": 2.547, "tauc_gap_ev": 1.643, "electronic_dielectric_constant": 6.427, "hse06_gap_between_levels_at_gamma_ev": 1.759, "failures": ["It gave no elastic constants. They came out unstable, which this method's noise can cause."], "structure_from_the_learned_potential": {"cubic_cell_side_angstrom": 14.31, "positions_angstrom": {"As": [[0.984, 9.934, 13.72], [0.185, 6.557, 11.667], [4.306, 1.697, 2.552], [7.975, 7.842, 10.92], [13.057, 2.487, 12.161], [4.754, 7.681, 6.224]], "Ge": [[7.579, 2.45, 3.019], [5.375, 7.29, 13.717], [13.302, 4.358, 4.735], [10.875, 7.07, 4.768], [0.189, 1.653, 4.07], [9.402, 8.455, 7.798], [5.611, 9.716, 1.902], [8.82, 11.52, 10.971]], "S": [[8.787, 13.991, 2.537], [7.891, 4.587, 3.481], [6.479, 7.718, 2.44], [0.511, 3.693, 3.218], [9.6, 1.603, 2.604], [11.455, 5.9, 13.701], [2.152, 0.811, 4.784]], "Se": [[13.763, 14.222, 2.626], [9.94, 4.817, 0.645], [3.411, 5.675, 5.815], [7.946, 9.789, 12.331], [13.314, 9.805, 12.35], [13.972, 5.864, 6.41], [2.843, 4.911, 7.976], [0.894, 11.793, 4.514], [2.94, 4.465, 13.106], [9.197, 6.552, 6.381], [5.011, 12.706, 0.866], [2.091, 13.845, 0.287], [8.509, 3.801, 13.455], [12.602, 13.332, 6.365], [11.753, 13.974, 9.841], [11.618, 9.506, 2.066], [10.217, 12.696, 3.541], [7.855, 10.094, 5.243], [9.766, 8.274, 3.034], [7.155, 12.76, 9.715], [7.272, 8.776, 8.818], [4.257, 13.586, 2.901], [6.973, 4.795, 9.05], [3.789, 8.636, 8.206], [10.777, 11.102, 9.854], [11.61, 5.959, 9.219], [7.497, 7.409, 0.507], [1.945, 13.802, 12.286], [5.373, 4.102, 10.648], [13.321, 5.121, 0.216], [1.043, 3.644, 7.275], [13.576, 13.337, 8.529], [12.962, 0.255, 13.178], [13.971, 6.874, 1.693], [10.209, 4.888, 10.741], [1.491, 7.856, 0.617], [11.349, 5.029, 3.631], [4.342, 9.395, 14.219], [14.05, 4.593, 10.301], [13.093, 11.223, 5.57], [2.569, 6.218, 11.607], [5.617, 7.18, 11.372], [1.01, 10.157, 2.918], [2.527, 1.799, 0.872], [2.078, 10.116, 7.507], [8.898, 3.503, 9.376], [8.98, 0.657, 11.562], [3.858, 13.517, 7.37], [14.048, 11.074, 1.099], [4.565, 10.433, 3.918], [7.917, 13.137, 7.53], [11.045, 8.325, 9.529], [6.545, 1.329, 4.884], [2.352, 1.094, 6.989], [8.773, 13.005, 12.871], [3.361, 8.491, 4.447], [6.527, 11.996, 6.114], [2.756, 11.989, 8.741], [12.115, 2.005, 9.965], [1.03, 2.825, 11.311], [12.334, 0.965, 1.056], [4.298, 5.492, 0.519], [4.13, 13.233, 11.562], [6.21, 1.983, 1.136], [0.188, 9.986, 10.346], [12.87, 7.966, 5.55], [6.427, 3.231, 6.284], [12.922, 2.219, 5.742], [10.058, 1.971, 13.129], [7.028, 11.55, 1.441], [5.328, 0.862, 11.846], [10.53, 11.44, 1.492], [0.46, 7.723, 9.602], [9.809, 10.367, 6.431], [5.922, 4.811, 4.621], [4.749, 1.995, 9.817]]}}, "structure_relaxed_by_dft": {"cubic_cell_side_angstrom": 14.443, "positions_angstrom": {"As": [[0.829, 9.862, 14.114], [0.532, 6.609, 11.977], [3.618, 1.824, 2.09], [7.82, 9.028, 10.905], [13.201, 2.697, 12.402], [4.752, 7.123, 6.133]], "Ge": [[7.071, 1.756, 2.73], [5.891, 7.704, 13.733], [13.488, 4.38, 4.638], [11.208, 7.097, 5.058], [0.261, 1.725, 3.967], [9.573, 8.614, 7.918], [5.389, 9.753, 1.988], [8.107, 12.425, 10.832]], "S": [[8.755, 13.622, 3.826], [8.402, 3.406, 3.457], [6.974, 8.183, 2.257], [0.418, 3.735, 2.987], [8.406, 0.123, 1.99], [10.964, 6.479, 14.25], [2.287, 1.336, 4.958]], "Se": [[14.047, 14.411, 2.5], [9.496, 5.2, 0.966], [4.349, 4.734, 6.43], [6.386, 10.869, 11.395], [13.211, 9.454, 12.944], [14.295, 5.906, 6.302], [3.065, 4.421, 8.378], [1.222, 12.429, 4.569], [3.802, 4.814, 13.223], [9.695, 6.543, 6.736], [4.665, 12.859, 0.767], [1.898, 13.917, 14.188], [8.325, 4.004, 13.826], [12.847, 13.189, 6.887], [11.948, 14.214, 10.155], [12.141, 9.993, 2.278], [10.904, 13.323, 3.764], [8.722, 9.788, 4.654], [10.135, 8.394, 3.332], [7.067, 14.126, 9.409], [7.308, 8.574, 8.588], [3.625, 13.879, 2.605], [7.452, 4.387, 8.828], [3.411, 7.877, 8.035], [10.012, 11.517, 9.947], [11.921, 6.432, 9.813], [7.909, 8.51, 0.265], [1.782, 13.909, 11.875], [5.86, 4.155, 10.573], [12.909, 5.548, 0.224], [1.12, 3.29, 7.637], [13.81, 13.259, 9.119], [12.856, 0.49, 13.376], [13.836, 6.971, 1.905], [10.367, 5.195, 11.064], [1.358, 7.857, 0.939], [11.491, 5.194, 3.699], [4.272, 9.39, 14.359], [0.138, 4.748, 10.456], [13.847, 11.411, 5.874], [2.96, 6.565, 11.867], [6.133, 7.334, 11.436], [1.52, 10.786, 2.982], [2.098, 1.809, 0.204], [2.259, 9.725, 7.205], [9.51, 3.557, 9.613], [8.998, 1.086, 11.834], [4.534, 12.6, 6.255], [14.19, 11.274, 1.339], [4.139, 9.714, 4.052], [7.955, 13.59, 7.315], [11.051, 8.637, 9.776], [5.817, 0.966, 4.601], [1.796, 1.122, 7.093], [8.273, 13.526, 12.951], [3.29, 7.522, 4.271], [6.696, 11.742, 6.598], [3.3, 11.682, 8.023], [12.422, 2.114, 10.182], [1.124, 3.031, 11.717], [12.374, 1.025, 1.173], [5.193, 5.779, 0.479], [4.006, 13.432, 11.156], [5.646, 2.173, 0.881], [14.177, 10.074, 10.932], [13.376, 7.942, 5.53], [7.033, 2.128, 6.28], [13.027, 2.243, 5.571], [10.031, 2.298, 13.511], [6.482, 11.847, 1.9], [5.269, 0.794, 11.846], [10.838, 11.84, 1.867], [0.705, 8.039, 10.06], [10.069, 10.45, 6.445], [7.141, 4.173, 5.116], [4.488, 2.317, 10.135]]}}, "structure_as_vasp_had_left_it": {"cubic_cell_side_angstrom": 14.428, "positions_angstrom": {"As": [[0.656, 10.079, 13.964], [0.099, 6.597, 11.858], [4.307, 1.755, 2.302], [7.58, 8.641, 10.853], [13.153, 2.5, 12.539], [4.564, 7.635, 6.058]], "Ge": [[7.654, 2.302, 2.843], [5.544, 7.56, 13.711], [13.571, 4.399, 4.769], [10.977, 6.819, 4.988], [0.471, 1.766, 4.17], [9.328, 8.306, 7.809], [5.549, 9.912, 1.812], [8.168, 12.063, 10.773]], "S": [[9.154, 14.083, 3.974], [7.977, 4.513, 3.027], [6.778, 8.068, 2.178], [0.654, 3.79, 3.212], [9.732, 1.486, 3.094], [11.603, 6.017, 13.75], [2.494, 1.26, 5.103]], "Se": [[14.191, 14.4, 2.771], [9.925, 5.117, 0.531], [3.483, 5.499, 5.669], [6.363, 10.617, 11.378], [13.067, 9.674, 12.725], [14.077, 5.996, 6.474], [3.635, 4.623, 7.88], [1.118, 12.123, 4.645], [3.248, 4.782, 13.254], [9.336, 6.259, 6.554], [4.716, 12.874, 0.814], [2.016, 14.035, 0.155], [8.636, 3.79, 13.595], [13.045, 13.428, 6.957], [12.103, 13.942, 10.341], [11.802, 9.851, 2.041], [10.698, 12.669, 3.589], [8.551, 9.489, 4.522], [9.974, 8.113, 3.202], [7.261, 13.889, 9.419], [7.064, 8.388, 8.501], [3.996, 13.806, 2.839], [7.095, 4.319, 9.086], [3.34, 8.248, 8.101], [10.058, 11.115, 9.894], [11.675, 6.017, 9.438], [7.706, 8.014, 0.165], [1.876, 13.91, 12.259], [5.512, 3.913, 10.819], [13.402, 5.22, 0.304], [1.64, 3.428, 7.912], [14.034, 13.362, 9.147], [13.06, 0.266, 13.517], [13.936, 6.974, 1.807], [10.27, 4.892, 10.953], [1.325, 8.075, 0.782], [11.565, 4.967, 3.66], [4.257, 9.527, 14.268], [14.18, 4.575, 10.508], [13.614, 11.453, 5.959], [2.511, 6.516, 11.814], [5.711, 7.139, 11.399], [0.993, 10.547, 2.992], [2.579, 1.875, 0.553], [2.323, 10.257, 7.536], [9.122, 3.318, 9.647], [9.253, 0.629, 11.893], [4.734, 12.971, 6.389], [13.896, 11.353, 1.261], [4.484, 10.399, 3.877], [8.26, 13.551, 7.351], [10.872, 8.256, 9.619], [6.377, 1.478, 4.71], [2.167, 1.233, 7.272], [8.307, 13.127, 12.945], [3.198, 8.464, 4.282], [6.845, 11.954, 6.331], [3.678, 12.052, 8.275], [12.197, 1.875, 10.383], [0.993, 2.904, 11.636], [12.549, 0.886, 1.319], [4.538, 5.815, 0.552], [4.011, 13.128, 11.592], [6.338, 1.625, 0.989], [14.11, 10.087, 10.691], [12.976, 7.908, 5.66], [6.558, 3.491, 5.918], [13.285, 2.301, 5.832], [10.077, 1.834, 13.683], [6.8, 11.889, 1.496], [5.451, 0.477, 11.925], [10.243, 11.432, 1.512], [0.416, 7.93, 9.884], [9.849, 10.158, 6.35], [6.052, 4.932, 4.144], [4.485, 1.909, 10.247]]}}, "run_times": ["melt and quench on a learned NEP in LAMMPS, and an anneal on PET-MAD-S 1.6, 6 runs (97 to 103 atoms): 740 to 1,016 s each on 4 vCPUs (AMD EPYC).", "r²SCAN+rVV10 relaxation in our DFT code, 6 runs (97 to 103 atoms): 161 to 1,002 s each on 8 vCPUs (Intel Xeon).", "r²SCAN optical spectrum and HSE06 levels in our DFT code, 6 runs (97 to 103 atoms): 124 to 366 s each on 16 vCPUs (AMD EPYC, Intel Xeon)."]}